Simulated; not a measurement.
{"formula": "Ba2HfMoO6", "space_group": "I4/mmm", "property": "lattice thermal conductivity", "of": {"temperature_K": 300}, "method": {"name": "the phonons' Boltzmann equation with three-phonon, four-phonon and isotope scattering but none by spins, and wave-like tunnelling between branches, on forces from r²SCAN+U", "program": "The DFT code, phono3py 4.13 and FourPhonon 1.3, with our own scripts for the force constants", "known_error": "Our test against measurement left out runs that failed such a check."}, "notes": ["The crystal is taken as perfectly ordered, and any mixing of its elements on one kind of site, as in a solid solution, would usually lower the conductivity, and greatly if their masses differ widely.", "The forces are those of the antiferromagnetic state that was calculated, at 0 K. Heat that the spins carry is left out, and so is their scattering of phonons. That scattering would lower the lattice's part, above all where the spins are disordered. In our test at 300 K, MnF₂, MnO and MnTe, and NiO and Fe₂O₃ with a U, came out at 0.7 to 1.4 times their measured conductivities, but Cr₂O₃ at 3.4 times.", "An element's sites are numbered in the order in which the structure lists them.", "Wavevectors q are in the reciprocal axes of the conventional cell.", "The values leave out spin–orbit coupling.", "The remaining notes are on the crystal's structure and ground state.", "The gap in r²SCAN+U may be too narrow, but a U on Mo or W can also open a gap in a crystal that is really a metal.", "r²SCAN+U can choose the wrong magnetic order, or give one to a crystal that really has none."], "caution": "Some of these results are doubtful; see the notes after them.", "structure": {"cell": {"a": 5.805, "c": 8.376}, "sites": [["Ba", "4d", 0, 0.5, 0.25], ["Hf", "2a", 0, 0, 0], ["Mo", "2b", 0, 0, 0.5], ["O", "4e", 0, 0, 0.2477], ["O", "8h", 0.2542, 0.2542, 0]], "relaxed_in": "r²SCAN+U (U = 2.7 eV on Mo)", "starting_structure": "a calculated one from the Alexandria database"}, "values": {"conductivity_W_per_m_K": null}, "ground_state": {"method": "r²SCAN+U", "program": "dft", "energy_above_hull_meV_per_atom": 7, "magnetic_order": "antiferromagnetic"}, "notes_on_the_results": {"notes": ["The conductivity isn't settled, since the fitted force constants miss the harmonic forces by 11.1%, where the limit is 5%. That is a failure of the fit, which in a magnet or a metal can come of the electrons changing their state as the atoms move.", "The fitted force constants miss the cubic forces by 44.7%, where the limit is 25%. That is a failure of the fit, which in a magnet or a metal can come of the electrons changing their state as the atoms move. The solution itself came to 7.16 W/(m K), as a mean over directions. That and the figures below may be far off, and count as no values. The force constants were fitted to the forces in 44 randomly displaced supercells, with Born charges found by perturbation theory with PBEsol+U, on the crystal as relaxed in that, with a U of 4.38 eV on Mo.", "By direction, the solution came to 7.74 W/(m K) in the plane of a and b, and 6.01 along c.", "The heat capacity is 2.44 MJ/(m³ K). In displacements as large as classical thermal motion's, the cubic forces are 17% of the harmonic ones. The strongest bonds set that figure, which says little of a loosely held atom. Over all the modes, most of which carry little heat, the phonons' widths are on average 2.1% of their frequencies. Four-phonon collisions make 5% of the scattering of those that carry the heat.", "Half of the heat is carried by phonons below 91 cm⁻¹, and nine tenths below 236, in a spectrum that reaches 803. Half is carried by free paths of over 15 nm, in modes that hold 2.6% of the heat capacity. Half is carried by phonons that are faster than 2.8 km/s, and half by those that live longer than 6.6 ps. These medians follow whichever modes still carry the heat, so more scattering can raise them.", "By frequency, in steps of 50 cm⁻¹ from zero, the shares of the heat are 24, 30, 20, 13, 4, 4 and 3%, with 3% above 350. By branch, counted from the lowest at each wavevector, the first 6 carry 14, 15, 24, 1, 1 and 1%, and the other 24 together 44%.", "These are the 8 modes with the largest shares of the heat on this mesh of 810 wavevectors, each with its number of equivalent wavevectors, its frequency, speed and lifetime, and their joint share: branch 3 at q = (1/9, 0, 0), ×4, 40 cm⁻¹, 6.2 km/s, 49 ps, 6.5%; branch 3 at q = (1/9, 0, 1/5), ×8, 60 cm⁻¹, 5.5 km/s, 22 ps, 4.7%; branch 3 at q = (1/9, 1/9, 1/5), ×8, 70 cm⁻¹, 5.2 km/s, 15 ps, 2.4%; branch 1 at q = (1/9, 0, 0), ×4, 20 cm⁻¹, 3.1 km/s, 60 ps, 2.0%; branch 2 at q = (1/9, 0, 0), ×4, 25 cm⁻¹, 3.7 km/s, 41 ps, 1.9%; branch 3 at q = (2/9, 1/9, 1/5), ×16, 91 cm⁻¹, 4.0 km/s, 11 ps, 1.7%; branch 2 at q = (1/9, 0, 1/5), ×8, 35 cm⁻¹, 3.2 km/s, 22 ps, 1.6%; branch 3 at q = (0, 0, 1/5), ×2, 47 cm⁻¹, 5.6 km/s, 22 ps, 1.6%. The modes nearest Γ also stand for the longer waves that the mesh misses, so their shares, and those of the lowest frequencies, depend on the mesh.", "It would be 5% higher without four-phonon scattering, 1% higher with one isotope of each element, and the same by relaxation times. Tunnelling between modes gives 6% of it, or 0.41 W/(m K), which is left out of the shares of the heat above. Our own correction for the longest sound waves, which phono3py's mesh samples poorly, gives 10% of the conductivity. In grains of 100 nm, whose walls scatter every phonon, it is 5.34 W/(m K), or 75% as much. That includes 0.41 W/(m K) of tunnelling, which was calculated again with the walls' scattering added to the modes' widths. Of the heat in those grains, tunnelling aside, half is carried below 132 cm⁻¹ and nine tenths below 270, and the lowest three branches carry 39%. With tunnelling, the conductivity within such a grain is 5.70 W/(m K) along a, 5.70 along b and 4.60 along c. Tunnelling isn't calculated again for the mean values without four-phonon scattering and with one isotope of each element, but is held at 0.41 W/(m K).", "By the fitted force constants, the lowest optical mode at Γ is 108 cm⁻¹, moving the atoms mostly perpendicular to c, with 100% of its kinetic energy on O (100% on O2); and the lowest mode of the waves that double the cell, at q = (1/2, 0, 1/2), is 83 cm⁻¹, with 74% of its kinetic energy on Ba and 20% on Hf. A mode can be low because its atoms are heavy, so these shares needn't show which atom is held most loosely.", "A separate calculation of its harmonic spectrum, by frozen waves, found no imaginary mode at its own wavevectors."]}, "run_times": {"this_property": ["Drawing of randomly displaced supercells: 1 s on 4 vCPUs (AMD EPYC).", "r²SCAN+U single point, 48 runs (spin-polarised): from 57 s (80 atoms, 4 k-points) to 17 min (100 atoms, 12 k-points) on 16 vCPUs (AMD EPYC), summing to 2.2 h.", "PBEsol+U single point, 5 runs (20 atoms, spin-polarised): from 7 s (36 k-points, light settings) to 17 s (150 k-points) on 4 vCPUs (AMD EPYC), summing to 53 s.", "PBEsol+U single point (20 atoms, 256 k-points, spin-polarised): 13 s on 16 vCPUs (AMD EPYC).", "PBEsol+U search for the lowest filling of the orbitals, 2 runs (20 atoms, 8 k-points, spin-polarised, light settings): 5 to 32 s each on 4 vCPUs (AMD EPYC).", "PBEsol+U relaxation (20 atoms, 64 k-points, spin-polarised, 7 steps): 15 s on 16 vCPUs (AMD EPYC).", "PBEsol+U single point with band energies, 2 runs (20 atoms, 150 k-points, spin-polarised): 8 s (bands at 14 k-points) and 22 s (bands at 68 k-points) on 16 vCPUs.", "PBEsol+U DFPT permittivity and Born charges with their ground state (20 atoms, 150 k-points, further k-points of its own for the field's response, spin-polarised): 1.8 min on 16 vCPUs (AMD EPYC).", "phono3py and FourPhonon, phonon Boltzmann transport with three-phonon scattering and randomly sampled four-phonon processes, after a fit of force constants to given forces (10 atoms, 810 three-phonon q-points): 2.9 min on 16 vCPUs (Intel Xeon).", "Together these used 37 vCPU-hours."]}}